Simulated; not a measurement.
{"formula": "PtCrHfO6", "space_group": "P4_2nm", "property": "dielectric response", "method": {"name": "PBEsol+U (U = 2.8 eV on Cr) perturbation theory, at 0 K", "program": "dft", "known_error": "In our tests of PBEsol on magnetic insulators, nearly all with a U, the electronic permittivity was typically 17% above the measured one (17 crystals, whose mean errors ran from 5 to 40%), and the static one typically 15% off, mostly too high, and at worst by about 43% (19, many measured at room temperature)."}, "notes": ["The values leave out spin–orbit coupling.", "The remaining notes are on the crystal's structure and ground state.", "r²SCAN can choose the wrong magnetic order, or give one to a crystal that really has none."], "caution": "The crystal's structure or ground state is in some doubt; see the notes after the results.", "values": {"static_permittivity": null, "electronic_permittivity": null, "ionic_permittivity": null, "refractive_index": null, "principal_refractive_indices": null, "birefringence": null, "reflectance_below_the_gap": null, "electronic_polarisability_Å3_per_formula_unit": null, "static_permittivity_tensor": null, "electronic_permittivity_tensor": null, "born_charges_e": null, "infrared_active_frequencies_cm-1": null, "permittivity_that_each_adds": null, "other_optical_frequencies_cm-1": null, "highest_polar_longitudinal_frequency_cm-1": null}, "structure": {"cell": {"a": 4.626, "c": 9.236}, "sites": [["Pt", "2a", 0, 0, 0], ["Cr", "2a", 0, 0, 0.3372], ["Hf", "2a", 0, 0, 0.6685], ["O", "4c", 0.1847, 0.1847, 0.173], ["O", "4c", 0.1955, 0.1955, 0.4951], ["O", "4c", 0.2086, 0.2086, 0.8366]], "relaxed_in": "r²SCAN", "starting_structure": "a calculated one from the Alexandria database"}, "ground_state": {"method": "r²SCAN", "program": "dft", "energy_above_hull_meV_per_atom": 82, "magnetic_order": "ferromagnetic"}, "notes_on_the_results": {"notes": ["No permittivity is given. In r²SCAN the gap is under 0.3 eV, so the crystal was relaxed again in PBEsol+U, with a U of 2.8 eV on Cr. These results are for that crystal, and the structure that is given is the one from which it began. The new cell is 0.2% larger. In PBEsol+U the crystal has no gap, so it screens a steady field completely.", "The remaining notes are on the crystal's structure and ground state.", "Without a U, the gap in r²SCAN of a compound with moments on an open d shell can be several times too narrow."]}, "run_times": {"this_property": ["r²SCAN+U single point, 12 runs (18 atoms, spin-polarised): from 7 s (32 k-points, light settings) to 27 s (75 k-points) on 4 vCPUs (AMD EPYC), summing to 2.7 min.", "r²SCAN+U single point (18 atoms, 432 k-points, spin-polarised): 26 s on 16 vCPUs (AMD EPYC).", "r²SCAN+U search for the lowest filling of the orbitals, 2 runs (18 atoms, 18 k-points, spin-polarised, light settings): 9 to 37 s each on 4 vCPUs (AMD EPYC).", "r²SCAN+U relaxation, 2 runs (18 atoms, spin-polarised): 13 s (100 k-points, 6 steps) and 18 s (192 k-points, 3 steps) on 16 vCPUs (AMD EPYC).", "PBEsol+U single point, 12 runs (18 atoms, spin-polarised): from 5 s (32 k-points, light settings) to 17 s (75 k-points) on 4 vCPUs (AMD EPYC), summing to 1.8 min.", "PBEsol+U single point (18 atoms, 432 k-points, spin-polarised): 32 s on 16 vCPUs (Intel Xeon).", "PBEsol+U search for the lowest filling of the orbitals, 2 runs (18 atoms, 18 k-points, spin-polarised, light settings): 6 to 28 s each on 4 vCPUs (AMD EPYC).", "PBEsol+U relaxation (18 atoms, 192 k-points, spin-polarised, 7 steps): 25 s on 16 vCPUs (Intel Xeon).", "PBEsol+U single point with band energies, 5 runs (18 atoms, 432 k-points, spin-polarised): from 14 s (bands at 25 k-points) to 1.7 min (bands at 365 k-points) on 16 vCPUs, summing to 3.0 min.", "Together these used 1.7 vCPU-hours."]}}